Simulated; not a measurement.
{"formula": "NiSbBO5", "space_group": "C2/c", "property": "relaxed structure and formation energy", "method": {"name": "r²SCAN+U (U = 2.4 eV on Ni)", "program": "dft", "known_error": "On oxides and halides with a U in our tests, it missed measured formation enthalpies by 0.03 eV per atom and volumes by 1% on average. Its competing phases and elements may have used any of our builds. Put on one zero, their energies agreed within 0.13 meV per atom in nine of ten, but about one magnetic run in fifty ended in another state."}, "notes": ["A learned potential took the relaxation's first steps, and DFT finished it. No distortion of lower symmetry was looked for, except any that an order of spins or orbitals brings, so the crystal may be unstable against one.", "The values with spin–orbit coupling rest on a further run, with no atom moved and the spins started along c. All the others leave it out.", "The hull is built from a list of measured and predicted phases of these elements, in the same method. Most of those were relaxed by a learned potential and then loosely by DFT, which in a few left the potential's cell as it was.", "The energies of the metals with a U, and of O₂, F₂ and Cl₂, each have a shift that is fitted to measured formation enthalpies.", "A label such as O1 counts that element's sites, in the structure's order.", "Our list of phases has no other structure of this formula, so none was compared.", "In our tests on oxides of divalent Mn or Ni, the gap in r²SCAN with a U was mostly too narrow, by up to 1.8 eV.", "r²SCAN+U can choose the wrong magnetic order, or give one to a crystal that really has none."], "caution": "Some of these results are doubtful; see the notes after them.", "structure": {"cell": {"a": 6.263, "b": 7.943, "c": 7.098, "beta": 115.38}, "sites": [["Ni", "4e", 0, 0.3529, 0.25], ["Sb", "4a", 0, 0, 0], ["B", "4e", 0, 0.6845, 0.25], ["O", "4e", 0, 0.1056, 0.25], ["O", "8f", 0.1238, 0.2095, 0.6563], ["O", "8f", 0.1633, 0.4361, 0.9086]], "relaxed_in": "r²SCAN+U (U = 2.4 eV on Ni)", "before_relaxation": {"source": "a calculated one from the Alexandria database", "space_group": "C2/c", "cell": {"a": 6.36, "b": 8.01, "c": 7.179, "beta": 115.53}, "sites": [["Ni", "4e", 0, 0.3525, 0.25], ["Sb", "4a", 0, 0, 0], ["B", "4e", 0, 0.6842, 0.25], ["O", "4e", 0, 0.1073, 0.25], ["O", "8f", 0.1223, 0.211, 0.6556], ["O", "8f", 0.1631, 0.4373, 0.9068]]}}, "values": {"formation_energy_eV_per_atom": -1.762, "energy_above_hull_meV_per_atom": 137, "band_gap_eV": 3.43, "gap_is_direct": false, "least_direct_gap_eV": 3.49, "density_g_per_cm3": 5.65, "volume_Å3_per_atom": 9.97, "magnetic_order": "antiferromagnetic", "kind_of_order_is_decided_in_this_method": true, "net_moment_μB_per_formula_unit": 0.0, "formation_energy_with_spin_orbit_eV_per_atom": -1.757, "band_gap_with_spin_orbit_eV": 3.41, "dimensions_of_bonding": 3, "is_polar": false, "nearest_neighbours_Å": {"B–O": 1.48, "Ni–O": 1.96, "Sb–O": 1.96}, "neighbours": {"Ni": "5 O (1 at 1.96, 2 at 2.03 and 2 at 2.21 Å)", "Sb": "6 O (2 at 1.96, 2 at 1.97 and 2 at 1.99 Å) [SbO₆ octahedron, angles 86 to 94°]", "B": "4 O (2 at 1.48 and 2 at 1.50 Å)", "O1": "2 Sb at 1.96 Å and 1 Ni at 1.96 Å", "O2": "1 B at 1.48 Å, 1 Sb at 1.97 Å (B–O–Sb 125°) and 1 Ni at 2.21 Å", "O3": "1 B at 1.50 Å, 1 Sb at 1.99 Å and 1 Ni at 2.03 Å"}, "shortest_distances_of_other_pairs_Å": {"Ni–Sb": 3.09, "Sb–Sb": 3.55, "Ni–Ni": 3.94}, "lowest_mixture_of_other_formulas": [{"formula": "NiSb2O6", "space_group": "P4_2/mnm", "share_of_atoms": 0.562, "formation_energy_eV_per_atom": -1.619, "structure_is_from": "the Materials Project"}, {"formula": "NiB2O4", "space_group": "C2/c", "share_of_atoms": 0.438, "formation_energy_eV_per_atom": -2.258, "structure_is_from": "the Materials Project"}], "energy_above_that_mixture_meV_per_atom": 137}, "notes_on_the_results": {"notes": ["Through its 5 O, Ni shares edges with 2 Sb and 1 B, and corners with 2 Sb and 2 B. Through its 6 O, Sb shares edges with 2 Ni, and corners with 2 Ni, 2 Sb (Sb–O–Sb 129°) and 4 B. Through its 4 O, B shares an edge with 1 Ni, and corners with 2 Ni and 4 Sb.", "The formation energy is relative to Ni's fitted energy, rhombohedral Sb, α-rhombohedral B and O₂'s fitted energy.", "Occupations of the d shells' natural orbitals, out of 1 for each spin, with U = 2.4 eV on Ni: Ni, majority 1.00 × 4, 0.99 and minority 1.00 × 2, 0.99, 0.13, 0.12.", "The electrons with a U may settle in several states, and this is the lowest that a search found in this cell.", "The band gap is indirect, from Γ to a point near k = (0.5, 0, −0.2). The least direct gap lies at Γ. Here k is in the reciprocal axes of the conventional cell."]}, "run_times": {"relaxation_and_ground_state": ["The learned potential PET-OMat, first guess at the structure, which DFT may not use (16 atoms): 9 s on 4 vCPUs (Intel Xeon).", "r²SCAN+U single point, 15 runs (16 atoms): from 9 s (63 k-points, light settings) to 36 s (63 k-points, spin-polarised) on 4 vCPUs (AMD EPYC), summing to 4.9 min.", "r²SCAN+U single point, 14 runs: from 10 s (32 atoms, 36 k-points, spin-polarised, light settings) to 44 s (32 atoms, 144 k-points, spin-polarised) on 16 vCPUs (AMD EPYC), summing to 4.4 min.", "r²SCAN+U search for the lowest filling of the orbitals, 2 runs (16 atoms, 18 k-points, spin-polarised, light settings): 17 to 57 s each on 4 vCPUs (AMD EPYC).", "r²SCAN+U relaxation, 3 runs (16 atoms, 63 k-points): from 7 s (2 steps) to 15 s (spin-polarised, 7 steps) on 16 vCPUs (AMD EPYC), summing to 34 s.", "r²SCAN+U single point with band energies, 2 runs (16 atoms, 294 k-points, spin-polarised): 23 s (bands at 15 k-points) and 31 s (bands at 115 k-points) on 16 vCPUs (AMD EPYC).", "r²SCAN+U single point with band energies (16 atoms, 45 k-points, bands at 12 k-points, spin-polarised): 24 s on 4 vCPUs (AMD EPYC).", "r²SCAN+U+SOC single point with band energies (16 atoms, 45 k-points, bands at 12 k-points): 22 s on 16 vCPUs (AMD EPYC).", "Together these used 2.1 vCPU-hours."]}}